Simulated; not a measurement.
{"title": "Selective deposition: the packing of a layer of BuSH [butanethiol] on bare CoSi₂(111), ending in a Si–Co–Si trilayer", "series": [{"series": "Selective deposition: a layer of BuSH [butanethiol] on each surface", "what_changes": "the surface"}, {"series": "Selective deposition: a layer of each inhibitor on bare CoSi₂(111), ending in a Si–Co–Si trilayer", "what_changes": "the inhibitor"}], "layer": "a layer of C₄H₉S and H from BuSH, held by S–Si bonds", "equation": "BuSH → C₄H₉S* + H*", "notation": "A star marks what is bound to the surface. The bonds to the face that are named or listed are only those of each molecule's largest fragment.", "method": {"slab": "The slab was cut from the bulk crystal, with 3 Si–Co–Si trilayers. The lowest is held at the bulk's places. For this record DFT relaxed all but the 27 held atoms of the slab's 81 (Co₂₇Si₅₄), in a periodic cell of 11.26 by 11.26 Å at 120° (1.10 nm²) that is 27.5 Å high.", "dft": "Plane-wave PAW DFT, with a cutoff of 510 eV (around which the plane waves fade out), a 3×3 mesh of k-points shifted from Γ by 0.5 and 0.5 of a step, Gaussian smearing of 0.2 eV and a dipole correction. Each gas is one molecule in a box, at the same cutoff. Structures were converged on r²SCAN+rVV10's own forces, nearly always to 0.04 eV/Å, and to 0.1 unless a doubt says otherwise, by our optimiser, in which a learned potential only chooses the next point. Each energy is then a single point with a search for lower electronic states, magnetic ones included. The values in optB88-vdW, rev-vdW-DF2 and RPBE are such single points on r²SCAN+rVV10's structures, and not those methods' own minima or saddles. RPBE has no dispersion term, so can put a state that dispersion binds, as it does a large adsorbed molecule, far too high.", "form": "Its form is the product of a first reaction on the clean face: scission of its S–H bond. Our rule on r²SCAN+rVV10's rates picked it as the likeliest to last, of the forms that were calculated.", "search": "Molecules were added one at a time, from 405 starts in all, which the potential PET-MAD (PET-MAD-S 1.6, learned from r²SCAN without spin), with D3(BJ) added, relaxed and ranked. In that search each took the lowest site that was left, and the earlier ones kept theirs, though DFT may have preferred other sites at each coverage. The best were also annealed from 450 K with a second learned potential. At each listed coverage DFT took a few steps from the best few of each search, and relaxed the lowest. A lower packing may exist."}, "known_errors": ["This method's transition states missed our check against measurements: r²SCAN+rVV10 put 18 of 19, mostly of small molecules on silicon and metals, lower against the gas than experiments do, and was off by 0.38 eV on average (76% of their mean size, or 3.7 decades in a rate at 250 °C), and rev-vdW-DF2 by 0.30 eV (59%). A second check judged r²SCAN+rVV10's mean errors by pass marks that we fixed beforehand. Its measurements are mostly of small molecules, and its desorptions mostly of weakly bound ones, near 200 K. The 55 free-energy barriers to desorption from metals were 22% off, mostly too high, which passes, but is no better than guessing one value for all (rev-vdW-DF2 was 30% off, mostly too low, and misses). Without Au and Ag r²SCAN+rVV10's error is 32%, which would miss. The 31 on bare oxides and graphite were 18% off, which passes (rev-vdW-DF2 was 29% off, and misses). The 20 prefactors of desorption were 1.5 decades off, mostly too high, which only just passes, but is no better than guessing one value for all. The 16 free-energy barriers to a first reaction on metals were 26% off, mostly too low, which misses (rev-vdW-DF2 was 26% off, mostly too low, and misses). The 14 free-energy barriers to a layer's decomposition on metals were 51% off, mostly too high, which misses, and is no better than guessing one value for all (rev-vdW-DF2 was 50% off, and misses). The worst was four times too high, in a perfect layer that left its fragments no free site, and 3 more layers gave no value. The 10 chances that a precursor reacts at a collision were 4.2 decades off, too high in 8, which misses, and is no better than guessing one value for all (rev-vdW-DF2 was 4.0 decades off, too high in 8, and misses). About half of those references are our estimates from the dose that saturates a face, whereas the calculation is for its best site. The 12 chances that H₂ or CH₄ reacts at a collision with a metal were 1.6 decades off, too high in 12, which passes (rev-vdW-DF2 was 1.0 decades off, too high in 10, and passes). The 43 full layers' densities were 27% off, which misses. On metals the outcome was right for 42 of 43 molecules that react on heating, and 18 of 27 that leave whole, which misses. Another 5 of its slowest cases hadn't ended. No rate was checked for a precursor of Mo, Ru or Hf, on a native oxide, or for any precursor on a layer.", "Of 30 random early layers that were searched again, twice as hard and from another seed, 28 (nine on conductors) were compared in r²SCAN+rVV10, as the other two had since been given another form. The full layer's count changed in 10 (36%), by one molecule in seven and by two in three, so its density is rough. At the same coverage the mean energy of adding moved by 0.05 eV on average (4% of its mean size), either way. The first molecule's moved by over 0.1 eV in five, and by 0.69 eV (32%) at most.", "Every molecule takes one form, that of the first on the clean face, and counts only if it lies about as close to the face as that. Later reactions, such as further bonds to the face or cross-links, are left out, as are the barriers to adding each molecule. The cell holds a whole number of molecules, so the density comes in steps of 0.91 per nm². A real layer has disorder and gaps that so small a cell can't show.", "Energies are electronic ones, extrapolated to no smearing, with no zero-point, thermal or entropy terms and no spin–orbit coupling. They hold for this slab and coverage, and the slab's size wasn't varied for this case.", "These are calculated steps on ideal slabs, and no forecast of whether or where a film grows, even where the methods agree. A rule that we built on such steps called 22 of 50 published cases of selective deposition rightly (44%), where always saying “no selectivity” gets 25."], "coverages": {"about": "An energy of adding is the equation's, for each molecule that was added since the row before, and is negative where that is favourable. Heights are those of each molecule's top atom above the clean face's four highest heavy atoms. The hidden share and the widest opening (a circle's diameter) are of the molecules' van der Waals spheres, seen from straight above. The spacing is the mean distance to the nearest molecule's foot. Charges are Bader's, for each molecule's largest fragment. All but the energies are r²SCAN+rVV10's.", "in_order": [{"molecules": 0, "per_nm2": 0.0, "dipole_e_Å": -0.06, "work_function_eV": 5.33}, {"molecules": 1, "per_nm2": 0.9, "energy_of_adding_eV": {"r²SCAN+rVV10": -2.46, "rev-vdW-DF2": -2.06, "optB88-vdW": -2.02, "RPBE": -1.09}, "bonds_to_the_face": {"S–Co": {"for_each_molecule": 1.0, "mean_Å": 2.31}, "S–Si": {"for_each_molecule": 1.0, "mean_Å": 2.18}}, "heights_Å": [5.4], "spacing_Å": 11.3, "hidden_share": 0.33, "widest_opening_Å": 6.3, "charge_e": -0.52, "dipole_e_Å": 0.43, "work_function_eV": 4.53}, {"molecules": 2, "per_nm2": 1.8, "bonds_to_the_face": {"S–Co": {"for_each_molecule": 1.0, "mean_Å": 2.31}, "S–Si": {"for_each_molecule": 1.0, "mean_Å": 2.19}}, "heights_Å": [5.1, 5.5], "spacing_Å": 5.5, "hidden_share": 0.62, "widest_opening_Å": 4.4, "charge_e": -0.55, "dipole_e_Å": 0.74, "work_function_eV": 4.04}, {"molecules": 3, "per_nm2": 2.7, "bonds_to_the_face": {"S–Co": {"for_each_molecule": 1.0, "mean_Å": 2.31}, "S–Si": {"for_each_molecule": 1.0, "mean_Å": 2.2}}, "heights_Å": [5.1, 5.3, 5.3], "spacing_Å": 4.2, "hidden_share": 0.85, "widest_opening_Å": 1.8, "charge_e": -0.57, "dipole_e_Å": 1.02, "work_function_eV": 3.58}, {"molecules": 4, "per_nm2": 3.6, "is": "the full layer", "bonds_to_the_face": {"S–Co": {"for_each_molecule": 1.0, "mean_Å": 2.32}, "S–Si": {"for_each_molecule": 1.0, "mean_Å": 2.2}}, "heights_Å": [5.2, 5.2, 6.3, 6.9], "spacing_Å": 3.5, "hidden_share": 0.95, "widest_opening_Å": 1.4, "charge_e": -0.57, "dipole_e_Å": 1.26, "work_function_eV": 3.21}, {"molecules": 5, "per_nm2": 4.6, "is": "one more than the full layer", "bonds_to_the_face": {"S–Co": {"for_each_molecule": 0.8, "mean_Å": 2.32}, "S–Si": {"for_each_molecule": 1.0, "mean_Å": 2.19}}, "heights_Å": [5.4, 6.6, 6.9, 6.9, 7.4], "spacing_Å": 3.6, "hidden_share": 0.98, "widest_opening_Å": 0.5, "charge_e": -0.59, "dipole_e_Å": 1.26, "work_function_eV": 3.21}]}, "full_layer": {"criterion": "By our own criterion the layer is full once further molecules would each gain over 1.1 eV less than the first, on average. That is, roughly and within bounds of our own, how much more weakly a molecule could bind and still be taken up and stay at 200 °C.", "molecules": 4, "per_nm2": 3.6, "count_by_each_method_among_the_listed_coverages": {"r²SCAN+rVV10": 4, "rev-vdW-DF2": 5, "optB88-vdW": 5, "RPBE": 3}}, "values": [{"quantity": "the energy of adding the first molecule", "eV": {"r²SCAN+rVV10": -2.46, "rev-vdW-DF2": -2.06, "optB88-vdW": -2.02, "RPBE": -1.09}, "agreement": "The slab's 3 methods with dispersion agree on the sign, and span 0.44 eV, or 18% of r²SCAN+rVV10's value. RPBE, without dispersion, has the same sign as r²SCAN+rVV10."}, {"quantity": "the mean energy of adding a molecule, up to the full layer", "eV": {"r²SCAN+rVV10": -2.25, "rev-vdW-DF2": -1.87, "optB88-vdW": -1.88, "RPBE": -0.59}, "agreement": "The slab's 3 methods with dispersion agree on the sign, and span 0.38 eV, or 17% of r²SCAN+rVV10's value. RPBE, without dispersion, has the same sign as r²SCAN+rVV10."}], "structure": {"about": "The full layer as r²SCAN+rVV10 relaxed it, in Å, without the hydrogens on carbon. The vacuum lies along +z.", "cell_in_the_plane": [[11.26, 0.0], [-5.63, 9.75]], "molecules": ["C -0.11 6.14 17.43; C 1.28 5.96 18.02; C 2.40 5.96 16.97; C 2.52 7.29 16.24; S 4.03 7.32 15.21; H -5.72 10.49 14.39", "C -5.88 11.94 17.42; C -5.06 10.86 18.12; C -4.41 9.86 17.16; C -3.43 10.53 16.21; S -2.54 9.26 15.23; H -1.26 2.96 14.37", "C 1.69 11.10 19.86; C 1.65 10.45 18.48; C 0.66 11.13 17.55; C 0.55 10.49 16.18; S 2.12 10.61 15.23; H 1.18 2.97 14.39", "C -5.43 6.09 19.15; C -5.11 5.65 17.73; C -3.75 4.98 17.61; C -3.42 4.56 16.19; S -2.99 6.09 15.24; H 4.99 2.98 14.43"], "atoms_of_the_face_that_they_are_bonded_to": "Co -1.85 9.79 13.10; Co 1.87 3.22 13.00; Co 3.75 6.45 13.09; Co 1.90 9.75 13.09; Co 5.65 3.26 13.02; Co -3.80 6.51 13.09; Co -5.65 9.79 12.97; Co -1.84 3.27 12.95; Si 3.77 2.22 13.46; Si 3.78 8.68 13.51; Si 7.53 2.24 13.53; Si -3.82 8.68 13.55; Si -0.02 2.18 13.43; Si -1.80 5.41 13.53"}, "run_times": ["search for a layer's packing with the learned potential PET-MAD and D3(BJ), 7 runs (96 to 186 atoms): 366 to 773 s each on 32 vCPUs (AMD EPYC, Intel Xeon).", "r²SCAN+rVV10 relaxation, with the learned potential PET-MAD choosing the steps, 3 runs (81 to 126 atoms): 57 to 152 s each on 16 vCPUs (AMD EPYC, Intel Xeon).", "r²SCAN+rVV10 single point, with a search for lower electronic states, 9 runs (81 to 171 atoms): 434 to 1,533 s each on 16 vCPUs (AMD EPYC, Intel Xeon).", "anneals by molecular dynamics, and relaxations with a learned potential, and not DFT, 6 runs (96 to 171 atoms): 120 to 178 s each on one shared H100.", "r²SCAN+rVV10 start of a relaxation, with the learned potential PET-MAD choosing the steps, 30 runs (96 to 171 atoms): 99 to 631 s each on 16 vCPUs (AMD EPYC, Intel Xeon).", "r²SCAN+rVV10 relaxation of a molecule in the DFT code, with the learned potential PET-MAD choosing the steps (15 atoms): 36 s on 8 vCPUs (AMD EPYC).", "r²SCAN+rVV10 single point of a molecule in the DFT code, with a search for lower electronic states (15 atoms): 39 s on 8 vCPUs (AMD EPYC).", "search for a layer's weakest molecule with the learned potential PET-MAD and D3(BJ) (141 atoms): 107 s on 16 vCPUs (AMD EPYC).", "rev-vdW-DF2 single point, with a search for lower electronic states, 7 runs (81 to 156 atoms): 215 to 948 s each on 16 vCPUs (AMD EPYC, Intel Xeon).", "optB88-vdW single point, with a search for lower electronic states, 7 runs (81 to 156 atoms): 355 to 1,062 s each on 16 vCPUs (AMD EPYC, Intel Xeon).", "RPBE single point, with a search for lower electronic states, 7 runs (81 to 156 atoms): 167 to 500 s each on 16 vCPUs (AMD EPYC).", "rev-vdW-DF2 single point of a molecule in the DFT code, with a search for lower electronic states (15 atoms): 28 s on 8 vCPUs (AMD EPYC).", "optB88-vdW single point of a molecule in the DFT code, with a search for lower electronic states (15 atoms): 29 s on 8 vCPUs (AMD EPYC).", "RPBE single point of a molecule in the DFT code, with a search for lower electronic states (15 atoms): 17 s on 8 vCPUs (AMD EPYC)."]}